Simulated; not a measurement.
{"formula": "Cs2ZrO3", "space_group": "Cmcm", "property": "refractive index and optical absorption", "method": {"name": "r²SCAN by independent particles, moved to HSE06's gap, without excitons, local fields, phonons or spin–orbit coupling", "program": "dft", "known_error": "In our tests on 54 crystals with direct gaps over 1.2 eV, it missed the refractive index measured below the gap by 3% on average, while Abbe numbers were about a quarter too high, and absorption near the edge was often only half the measured."}, "notes": ["Coordinates of k are in the reciprocal axes of the conventional cell.", "The remaining notes are on the crystal's structure and ground state.", "The gap in r²SCAN is typically 20 to 30% too narrow, by our tests."], "values": {"refractive_index_at_long_wavelengths": 1.82, "electronic_permittivity": 3.33, "refractive_index_at_589_nm": 1.85, "refractive_index_at_589_nm_by_polarisation": {"along a": 1.83, "along b": 1.88, "along c": 1.85}, "birefringence_at_long_wavelengths": 0.055, "birefringence_at_589_nm": 0.057, "abbe_number": 41, "onset_of_direct_absorption_at_1_per_μm_eV": 5.54, "onset_above_band_gap_eV": 0.14, "onset_of_direct_absorption_at_10_per_μm_eV": 6.15, "direct_absorption_at_589_nm_per_μm": 0, "efficiency_of_an_ideal_solar_cell_0.5_μm_thick_by_direct_absorption_percent": 0.0}, "structure": {"cell": {"a": 11.35, "b": 7.73, "c": 5.954}, "sites": [["Cs", "8g", 0.1632, 0.1459, 0.25], ["Zr", "4c", 0, 0.5833, 0.25], ["O", "4c", 0, 0.8313, 0.25], ["O", "8e", 0.3824, 0, 0]], "relaxed_in": "r²SCAN", "starting_structure": "a calculated one from the Materials Project"}, "ground_state": {"method": "r²SCAN", "program": "dft", "energy_above_hull_meV_per_atom": 0, "magnetic_order": "none"}, "notes_on_the_results": {"notes": ["Every transition is moved up by 0.96 eV, which makes the least direct gap 5.40 eV, as in HSE06. That is also its band gap.", "The transition across r²SCAN's least direct gap, at the zone-boundary point k = (1, 0, 0), is weak: its Kane energy 2|p|²/m is 0.39 eV, as a mean over polarisations (0.00 along a, 0.00 along b and 1.2 along c). The first transition at that point whose mean Kane energy is 1 eV or more lies 1.77 eV higher.", "Some polarisation reaches 1 per μm at 5.44 eV, and at 6.06 eV all of them do, a spread of 0.62 eV. By axis, it is first reached at 5.56 eV along a, 6.06 eV along b and 5.44 eV along c.", "Up to 12 eV, the mean ε₂, smoothed, has a peak of 5.2 at 8.2 eV.", "The onsets share the error of HSE06's gap. In our tests on crystals other than halides to which it gave 4 to 6 eV, HSE06 missed 14 measured band gaps by 0.4 eV on average, nearly always too narrow, and 28 edges of absorption by as much, either way."]}, "run_times": {"this_property": ["HSE06 single point with band energies (12 atoms, 36 k-points, bands at 6 k-points): 19 s on 16 vCPUs (AMD EPYC).", "r²SCAN single point with independent-particle optics, 2 runs (12 atoms, 72 k-points): 16 s (1 k-point for the optics, 36 empty bands) and 4.7 min (60 empty bands) on 4 vCPUs (AMD EPYC).", "Together these used 25 vCPU-minutes."]}}